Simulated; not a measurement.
{"formula": "TiPdPb", "space_group": "F-43m", "property": "elastic stiffness", "method": {"name": "r²SCAN, from the stresses under strains of about 1% with the atoms relaxed, at 0 K", "program": "dft", "known_error": "In our tests of r²SCAN on semiconductors and insulators without moments, the bulk modulus was typically 6% from the measured one (167 crystals), and the shear modulus 4%, mostly too high (57). The strained cells have tetrahedra with Blöchl's correction."}, "notes": ["The constants are the independent ones, in Voigt's notation.", "The first three moduli are a polycrystal's, as Hill's means of Reuss's and Voigt's bounds, and they give the sound speeds and the Debye temperature. The hydrostatic bulk modulus is a single crystal's, in the limit of zero pressure. The minimum conductivity is Cahill's estimate of what vibrations alone would carry in the same solid fully disordered, at high temperature, and isn't the crystal's.", "An elastically stable crystal can still have unstable vibrations.", "The values leave out spin–orbit coupling.", "The remaining notes are on the crystal's structure and ground state.", "Without spin–orbit coupling, the gap in r²SCAN of a compound of Pb, Bi or Po can be far wider than the real one, as it is in PbTe and Bi₂Te₃."], "values": {"bulk_modulus_GPa": 119, "shear_modulus_GPa": 40.8, "young_modulus_GPa": 110, "poisson_ratio": 0.35, "elastically_stable": true, "elastic_constants_GPa": {"C11": 162, "C12": 97.5, "C44": 47.8}, "density_g_per_cm3": 9.75, "hydrostatic_bulk_modulus_GPa": 119, "bulk_modulus_bounds_GPa": [119, 119], "shear_modulus_bounds_GPa": [40.1, 41.6], "universal_anisotropy_index": 0.19, "bulk_over_shear_modulus": 2.91, "young_moduli_along_x_y_z_GPa": [88.7, 88.7, 88.7], "linear_compressibilities_along_x_y_z_per_TPa": [2.8, 2.8, 2.8], "longitudinal_sound_speed_km_per_s": 4.22, "transverse_sound_speed_km_per_s": 2.05, "mean_sound_speed_km_per_s": 2.3, "debye_temperature_K": 250, "minimum_lattice_thermal_conductivity_W_per_m_K": 0.62}, "structure": {"cell": {"a": 6.268}, "sites": [["Ti", "4a", 0, 0, 0], ["Pd", "4c", 0.25, 0.25, 0.25], ["Pb", "4b", 0.5, 0.5, 0.5]], "relaxed_in": "r²SCAN", "starting_structure": "a calculated one from the Alexandria database"}, "ground_state": {"method": "r²SCAN", "program": "dft", "energy_above_hull_meV_per_atom": 0, "magnetic_order": "none"}, "run_times": {"this_property": ["r²SCAN relaxation in a fixed cell for the elastic constants, 2 runs (3 atoms, 17×17×17 k-mesh, 3 steps): 13 to 25 s each on 16 vCPUs (Intel Xeon)."]}}